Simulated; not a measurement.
{"formula": "Rb5AuBr4", "space_group": "I4/mmm", "property": "Mössbauer parameters", "of": {"nucleus": "197Au"}, "method": {"name": "r²SCAN+rVV10", "program": "dft", "known_error": "Those of linear gold(I) were 11 to 38% too small, and those of square-planar gold(III) up to 1.9 mm/s off, most of all where the measured one is near zero."}, "notes": ["Spin–orbit coupling is left out, which can move the gradients at and beside Au. In our tests it moved some heavy elements' by next to nothing, and Bi's in Bi₂Se₃ by over half.", "The line was fitted to shifts from −1.47 to +2.45 mm/s, so one outside that range may be further off.", "The remaining notes are on the crystal's structure and ground state.", "In our tests on compounds of Rh, Ir, Pd, Pt or Au with oxygen or a halogen, the gap in r²SCAN+rVV10 was typically 30 to 50% narrower than HSE06's, which may itself be too wide."], "values": {"sites": {"Au": {"isomer_shift_mm_per_s": null, "quadrupole_splitting_mm_per_s": 0.0, "Vzz_1e21_V_per_m2": 0.03, "asymmetry": 0, "Vzz_axis": "along c (towards a neighbouring Rb)"}}}, "structure": {"cell": {"a": 4.842, "c": 34.247}, "sites": [["Rb", "2a", 0, 0, 0], ["Rb", "4e", 0, 0, 0.1999], ["Rb", "4e", 0, 0, 0.3997], ["Au", "2b", 0, 0, 0.5], ["Br", "4e", 0, 0, 0.0999], ["Br", "4e", 0, 0, 0.2999]], "relaxed_in": "r²SCAN+rVV10", "starting_structure": "a calculated one from the Alexandria database"}, "ground_state": {"method": "r²SCAN+rVV10", "program": "dft", "energy_above_hull_meV_per_atom": 27, "magnetic_order": "none"}, "notes_on_the_results": {"notes": ["The parameters are for atoms at rest. Velocities are for the γ ray of 77.3 keV. The splitting has the sign of eQVzz, for the ground level's tabulated quadrupole moment Q of +547 mb (Stone, IAEA, INDC(NDS)-0833, 2021).", "At Au the isomer shift comes out as +8.67 mm/s.", "By Löwdin's projections in the DFT code, Au's d orbitals hold 9.96 electrons, and dxy + dx²−y² − (dxz + dyz)/2 − dz² is 0.00, with z along the axis of Vzz. These counts move charge from anions to cations, so they compare only between sites with like neighbours, and to about 0.03 electron. A positive imbalance makes Vzz more positive, but uneven p orbitals, which aren't counted, often outweigh it.", "The isomer shift is against a source in Pt, from the density at the nucleus by a straight line that is fitted to the measured shifts of 12 sites. It misses those by nearly a fifth of their range, so the shift isn't given as a value."]}, "run_times": {"this_property": ["r²SCAN+rVV10 single point with electric field gradients (10 atoms, 128 k-points): 25 s on 4 vCPUs (Intel Xeon).", "r²SCAN+rVV10 single point (10 atoms, 128 k-points): 28 s on 4 vCPUs (Intel Xeon).", "Together these used 3.5 vCPU-minutes."]}}